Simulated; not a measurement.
{"material": "amorphous Ho₂Mg₂O₅ on monolayer MoSe₂", "family": "amorphous insulators on monolayer channels", "design": {"channel": "MoSe2", "host": "Mg", "guest": "Ho", "share": 0.5, "nitrogen": 0}, "what": "one cell of amorphous Ho₂Mg₂O₅", "formula": "Ho24Mg24O60", "method": "Quenched from the melt with the learned potential PET-MAD, which also gave the vibrations, and relaxed with its cell in r²SCAN (our DFT code). The gap with vibrations is from one snapshot, so its difference from the gap at rest is noisy. A gap is at Γ. It passes over one filled level for every 20 anions, and up to as many empty ones that are spread over fewer than ten atoms. The optical permittivity is from r²SCAN in VASP.", "check_against_measurements": {"summary": "This method failed its check, against 20 barriers for holes by photoemission on MoS₂ and WS₂ of one or more layers. A change of insulator was 1.31 eV off (root mean square), where 0.5 was allowed and predicting no change gives 1.28. The values were 1.0 eV off, and the worst, one each of TiO₂ and ZnO, 2.5 eV. Three changes of channel on silica were 0.95 eV off, against 0.57. Six conduction edges by internal photoemission were from 0.4 eV too low to 1.4 eV too high. These figures are from before hydrogen was tethered to the anions in the melt. The channel's gap, which the barrier for electrons subtracts, is unchecked, as are the density, the permittivity and the bonds.", "properties": {}}, "known_limit": "Where our DFT code holds a lanthanide's 4f shell in the core, it uses pslibrary's PAW files with an added f projector. That projector was set by agreement with VASP, so a repeat in VASP isn't wholly independent.", "caveats": ["The learned potential treated Ho as Y. DFT has Ho with its 4f shell in the core, so the edges leave out any 4f levels.", "By our own rule, a cell is partly crystallised if its cations' strongest Bragg peak is over half a perfect crystal's. Glassy ones have 0.15 to 0.4 of it, and some lie between.", "The hybrid's gaps of these glasses can miss those of real films by about 2 eV either way. Silica's is 9.9 eV against a measured 8.9 (Afanas'ev and Stesmans, 2000)."], "quench_ps": 14.1, "partly_crystallised": false, "density_g_cm3": 6.368, "optical_permittivity_zz": 3.459, "gap_ev": {"r2scan": 3.949, "hse06": 4.92, "dielectric_dependent_pbe0": 6.014, "dielectric_dependent_pbe0_with_vibrations": 5.832}, "cations": {"Ho": {"anions_around": 6.167, "median_bond_angstrom": 2.264}, "Mg": {"anions_around": 4.417, "median_bond_angstrom": 2.006}}, "largest_force_left_ev_angstrom": 0.047, "structure_from_learned_potential": {"lattice_angstrom": [[11.352, 0.0, 0.0], [0.0, 11.352, 0.0], [0.0, 0.0, 11.352]], "sites_fractional": [["Ho", 0.9706, 0.5607, 0.5101], ["O", 0.9324, 0.9377, 0.5651], ["O", 0.0072, 0.268, 0.6803], ["Ho", 0.0399, 0.6736, 0.7703], ["Mg", 0.875, 0.3729, 0.6785], ["O", 0.3451, 0.6339, 0.1712], ["O", 0.2477, 0.0501, 0.91], ["Mg", 0.671, 0.1942, 0.1952], ["O", 0.2825, 0.4203, 0.6849], ["O", 0.5254, 0.2622, 0.7858], ["O", 0.2145, 0.9135, 0.6199], ["O", 0.8347, 0.4191, 0.5134], ["O", 0.8757, 0.368, 0.1946], ["O", 0.7199, 0.0116, 0.7221], ["Mg", 0.1656, 0.9754, 0.773], ["Ho", 0.3243, 0.0342, 0.5139], ["Mg", 0.4519, 0.7375, 0.5099], ["O", 0.4684, 0.0122, 0.8027], ["Ho", 0.9253, 0.9132, 0.9007], ["Ho", 0.1654, 0.2954, 0.5725], ["O", 0.5761, 0.8176, 0.632], ["Ho", 0.4868, 0.6337, 0.0412], ["Ho", 0.1354, 0.9898, 0.2082], ["Mg", 0.2597, 0.4503, 0.8571], ["Mg", 0.9407, 0.5214, 0.2257], ["Mg", 0.7094, 0.4358, 0.1859], ["O", 0.3952, 0.2186, 0.0377], ["Mg", 0.7778, 0.5991, 0.8088], ["O", 0.7772, 0.5924, 0.2225], ["O", 0.9206, 0.5311, 0.717], ["O", 0.5514, 0.4788, 0.1324], ["O", 0.7997, 0.6723, 0.4967], ["Ho", 0.8498, 0.2792, 0.3793], ["Ho", 0.5129, 0.7216, 0.7779], ["O", 0.6363, 0.5688, 0.7117], ["Mg", 0.0511, 0.2164, 0.8405], ["O", 0.9669, 0.6353, 0.0687], ["O", 0.5232, 0.1079, 0.5443], ["O", 0.9435, 0.2767, 0.9641], ["Mg", 0.4629, 0.5355, 0.2741], ["Ho", 0.7759, 0.8297, 0.6072], ["O", 0.9946, 0.9318, 0.0813], ["Ho", 0.1022, 0.8488, 0.4875], ["Ho", 0.8822, 0.1068, 0.6621], ["Mg", 0.7816, 0.328, 0.9223], ["Mg", 0.6292, 0.2264, 0.6378], ["O", 0.1625, 0.7761, 0.1946], ["Ho", 0.48, 0.2776, 0.3959], ["O", 0.1876, 0.3026, 0.9042], ["O", 0.5381, 0.9951, 0.0277], ["Mg", 0.4442, 0.0843, 0.1384], ["Ho", 0.3616, 0.8233, 0.2694], ["Ho", 0.6812, 0.7438, 0.3107], ["O", 0.3559, 0.4128, 0.3166], ["Ho", 0.6714, 0.5256, 0.5198], ["O", 0.0103, 0.6348, 0.3382], ["O", 0.0398, 0.2574, 0.4105], ["O", 0.5361, 0.12, 0.278], ["O", 0.6477, 0.709, 0.9454], ["O", 0.8316, 0.1257, 0.2304], ["O", 0.1479, 0.5714, 0.9024], ["O", 0.5593, 0.3665, 0.5545], ["O", 0.7817, 0.8203, 0.1528], ["O", 0.2435, 0.1443, 0.6644], ["O", 0.3795, 0.7683, 0.9308], ["O", 0.5413, 0.7747, 0.1779], ["O", 0.9861, 0.9217, 0.3263], ["O", 0.1048, 0.454, 0.1775], ["O", 0.6592, 0.3291, 0.3129], ["Mg", 0.5837, 0.0104, 0.4066], ["Mg", 0.8396, 0.9837, 0.139], ["O", 0.4574, 0.893, 0.4239], ["Mg", 0.8611, 0.0041, 0.4091], ["Mg", 0.7863, 0.6435, 0.0519], ["Mg", 0.5588, 0.9844, 0.6628], ["O", 0.2246, 0.9501, 0.373], ["O", 0.2966, 0.6941, 0.4245], ["Mg", 0.2285, 0.1844, 0.0251], ["Mg", 0.6423, 0.8613, 0.0517], ["O", 0.4286, 0.4849, 0.9058], ["O", 0.318, 0.964, 0.1345], ["O", 0.1518, 0.4714, 0.4641], ["O", 0.6603, 0.2584, 0.0288], ["O", 0.1066, 0.8251, 0.8697], ["O", 0.8615, 0.7607, 0.7834], ["O", 0.5514, 0.6225, 0.4013], ["Ho", 0.3535, 0.1769, 0.8099], ["Ho", 0.2004, 0.5859, 0.2969], ["O", 0.7201, 0.9049, 0.4157], ["O", 0.7687, 0.9911, 0.9828], ["Mg", 0.9471, 0.2237, 0.129], ["O", 0.1194, 0.1793, 0.1579], ["Ho", 0.4756, 0.4424, 0.7153], ["O", 0.0073, 0.0517, 0.8042], ["Ho", 0.1822, 0.307, 0.296], ["Ho", 0.017, 0.4571, 0.9985], ["Mg", 0.5033, 0.3517, 0.015], ["Ho", 0.9655, 0.7716, 0.2069], ["O", 0.7671, 0.2613, 0.7539], ["O", 0.4054, 0.631, 0.6489], ["O", 0.2943, 0.2092, 0.4288], ["O", 0.1015, 0.6769, 0.5948], ["Ho", 0.6336, 0.0977, 0.8954], ["Mg", 0.3856, 0.9459, 0.9534], ["O", 0.7901, 0.1435, 0.4967], ["Mg", 0.2558, 0.5799, 0.568], ["Ho", 0.2014, 0.7313, 0.0088], ["O", 0.8097, 0.4979, 0.9497]]}, "structure_after_r2scan": {"lattice_angstrom": [[11.219, 0.302, -0.066], [0.302, 11.365, -0.215], [-0.066, -0.215, 11.263]], "sites_fractional": [["Ho", 0.9675, 0.5627, 0.506], ["O", 0.9342, 0.9314, 0.5706], ["O", 0.0079, 0.2627, 0.682], ["Ho", 0.0412, 0.6713, 0.7686], ["Mg", 0.8746, 0.3756, 0.6769], ["O", 0.3493, 0.6315, 0.1684], ["O", 0.2398, 0.0599, 0.9088], ["Mg", 0.6658, 0.2003, 0.1956], ["O", 0.2826, 0.425, 0.6811], ["O", 0.522, 0.262, 0.7928], ["O", 0.2258, 0.9123, 0.6173], ["O", 0.8354, 0.4229, 0.5116], ["O", 0.8786, 0.3693, 0.2087], ["O", 0.7147, 0.0223, 0.72], ["Mg", 0.1664, 0.9672, 0.7735], ["Ho", 0.3229, 0.0365, 0.5117], ["Mg", 0.4453, 0.7376, 0.508], ["O", 0.4633, 0.0114, 0.8045], ["Ho", 0.9273, 0.9148, 0.8985], ["Ho", 0.1621, 0.2983, 0.5756], ["O", 0.5766, 0.815, 0.6349], ["Ho", 0.4922, 0.6332, 0.0386], ["Ho", 0.1312, 0.9935, 0.2104], ["Mg", 0.2621, 0.4525, 0.855], ["Mg", 0.9422, 0.5239, 0.2236], ["Mg", 0.7122, 0.4374, 0.1914], ["O", 0.3978, 0.2181, 0.037], ["Mg", 0.7801, 0.6017, 0.8094], ["O", 0.773, 0.5941, 0.2204], ["O", 0.928, 0.5312, 0.7131], ["O", 0.557, 0.4757, 0.1227], ["O", 0.7907, 0.6692, 0.4981], ["Ho", 0.8499, 0.276, 0.3825], ["Ho", 0.5129, 0.7203, 0.7748], ["O", 0.6365, 0.5641, 0.714], ["Mg", 0.0591, 0.2089, 0.8402], ["O", 0.9659, 0.6321, 0.0713], ["O", 0.5175, 0.1064, 0.5455], ["O", 0.9501, 0.2742, 0.9661], ["Mg", 0.4688, 0.5243, 0.268], ["Ho", 0.7771, 0.831, 0.6078], ["O", 0.994, 0.9289, 0.0816], ["Ho", 0.113, 0.8426, 0.4842], ["Ho", 0.882, 0.1084, 0.6659], ["Mg", 0.7845, 0.3249, 0.9197], ["Mg", 0.6321, 0.2178, 0.6401], ["O", 0.1645, 0.7762, 0.1935], ["Ho", 0.4773, 0.2782, 0.4016], ["O", 0.1866, 0.3122, 0.9043], ["O", 0.5349, 0.9931, 0.0287], ["Mg", 0.4398, 0.0832, 0.1433], ["Ho", 0.3594, 0.8203, 0.266], ["Ho", 0.6775, 0.7431, 0.3154], ["O", 0.3551, 0.4153, 0.3163], ["Ho", 0.6653, 0.5243, 0.5193], ["O", 0.0114, 0.6405, 0.3378], ["O", 0.0403, 0.2582, 0.4159], ["O", 0.5381, 0.123, 0.2801], ["O", 0.6508, 0.7053, 0.943], ["O", 0.8306, 0.1324, 0.2267], ["O", 0.1483, 0.5748, 0.9044], ["O", 0.5624, 0.363, 0.5573], ["O", 0.7789, 0.8263, 0.1643], ["O", 0.2445, 0.1487, 0.6623], ["O", 0.3798, 0.7681, 0.9289], ["O", 0.54, 0.7744, 0.1756], ["O", 0.9899, 0.9255, 0.3293], ["O", 0.1076, 0.4519, 0.173], ["O", 0.6513, 0.3387, 0.3152], ["Mg", 0.5808, 0.0092, 0.406], ["Mg", 0.8355, 0.9851, 0.14], ["O", 0.46, 0.8895, 0.4207], ["Mg", 0.8597, 0.9975, 0.4186], ["Mg", 0.7882, 0.6388, 0.0519], ["Mg", 0.5544, 0.9836, 0.663], ["O", 0.2251, 0.9507, 0.372], ["O", 0.2848, 0.7005, 0.4251], ["Mg", 0.2265, 0.1952, 0.029], ["Mg", 0.6416, 0.8582, 0.0537], ["O", 0.4281, 0.4876, 0.9047], ["O", 0.3154, 0.9628, 0.1355], ["O", 0.151, 0.4684, 0.456], ["O", 0.6653, 0.2541, 0.0259], ["O", 0.1105, 0.824, 0.8663], ["O", 0.8618, 0.7624, 0.7836], ["O", 0.5481, 0.6219, 0.3955], ["Ho", 0.3522, 0.1771, 0.8117], ["Ho", 0.204, 0.5843, 0.29], ["O", 0.7206, 0.9033, 0.4238], ["O", 0.7654, 0.9848, 0.982], ["Mg", 0.9462, 0.226, 0.1296], ["O", 0.1208, 0.1812, 0.163], ["Ho", 0.478, 0.4421, 0.7164], ["O", 0.0053, 0.0485, 0.8053], ["Ho", 0.1777, 0.3127, 0.3034], ["Ho", 0.0244, 0.4545, 0.9915], ["Mg", 0.5042, 0.3491, 0.0063], ["Ho", 0.9678, 0.7751, 0.207], ["O", 0.769, 0.2675, 0.7495], ["O", 0.4086, 0.6276, 0.6426], ["O", 0.2948, 0.213, 0.43], ["O", 0.0983, 0.6765, 0.5933], ["Ho", 0.6269, 0.0942, 0.9015], ["Mg", 0.3805, 0.9471, 0.9547], ["O", 0.789, 0.1456, 0.4983], ["Mg", 0.2557, 0.5768, 0.5634], ["Ho", 0.2053, 0.732, 0.0061], ["O", 0.8183, 0.4939, 0.9438]]}, "run_times": ["r²SCAN and HSE06 on the channel in our DFT code, 2 runs (3 to 12 atoms): 10 to 58 s each on 16 vCPUs (AMD EPYC).", "melt, quench and vibrations of the glass with PET-MAD, 6 runs (108 atoms): 974 to 2,386 s each on 4 vCPUs (AMD EPYC, Intel Xeon).", "r²SCAN relaxation of the glass in our DFT code, 6 runs (108 atoms): 104 to 237 s each on 16 vCPUs (AMD EPYC).", "levels of the glass in our DFT code, once with HSE06 and twice with dielectric-dependent PBE0, 6 runs (108 atoms): 249 to 486 s each on 16 vCPUs (AMD EPYC, Intel Xeon).", "melt and quench of the film with PET-MAD, 16 runs (147 atoms): 894 to 2,949 s each on 4 vCPUs (AMD EPYC, Intel Xeon).", "relaxation of the sheet on the film with PET-MAD and D3, 16 runs (183 atoms): 288 to 731 s each on 4 vCPUs (AMD EPYC, Intel Xeon).", "r²SCAN+rVV10 relaxation of the stack in our DFT code, 16 runs (183 atoms): 102 to 398 s each on 16 vCPUs (AMD EPYC, Intel Xeon)."]}